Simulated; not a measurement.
{"formula": "BaPdSb2", "space_group": "Cmcm", "property": "Seebeck coefficient against doping and temperature", "of": {"carriers": "electrons"}, "method": {"name": "Boltzmann equation at a constant relaxation time, on HSE06's bands with spin–orbit coupling, as our own script fitted them to its levels and r²SCAN's", "program": "The DFT code and BoltzTraP2 26.3.1", "known_error": "In our tests on five undoped semimetals at 300 K, it had the wrong sign in two, and missed the measured coefficients by 8 to 79 μV/K, while it gave another, Fe₂VAl, a false gap of about 1 eV. In later tests with the DFT code on ScAs and WSi₂, whose bands overlap by over 1 eV, it had the right signs, and missed their small coefficients by up to 7 μV/K. Our only test on a doped crystal whose bands overlap by over 0.1 eV in r²SCAN was Cu₃SbSe₄, which is really a semiconductor, and there it missed measured coefficients by up to 370 μV/K."}, "notes": ["Each mass is that of one parabolic band with as many electrons and the same conductivity or Seebeck coefficient. Those are of the electrons alone, and count the undoped crystal's own among them.", "The values without an axis are for grains of all orientations side by side.", "While one sign of carrier conducts, the coefficient depends on how the relaxation time changes with energy, and not on its length. The second set of values has scattering in proportion to the density of states, which in doped crystals missed measurements by more, nearly always falling short, and sometimes had the wrong sign. Among undoped semimetals it had the measured sign in CoSi, NbP, NbAs, TaAs and ScAs, but on r²SCAN's bands not in Fe₂VAl.", "Doping only moves the Fermi level in the static crystal's bands, which is crude at 10²¹ per cm³. Phonon drag and polarons are left out, and whether the crystal can be so doped or so heated isn't calculated."], "caution": "Some of these results are doubtful; see the notes after them.", "structure": {"cell": {"a": 4.911, "b": 18.561, "c": 4.913}, "sites": [["Ba", "4c", 0, 0.1069, 0.25], ["Pd", "4c", 0, 0.3132, 0.25], ["Sb", "4c", 0, 0.4572, 0.25], ["Sb", "4c", 0, 0.7495, 0.25]], "relaxed_in": "r²SCAN+rVV10", "starting_structure": "a calculated one from the Materials Project"}, "values": {"seebeck_coefficient_microvolt_per_K": null}, "ground_state": {"method": "r²SCAN+rVV10", "program": "dft", "energy_above_hull_meV_per_atom": 0, "magnetic_order": "none"}, "notes_on_the_results": {"notes": ["The fit to HSE06's levels misses by more than our check allows. The interpolation misses further points by about 14 meV, which is more than our check allows. So the figures are only a guide, and aren't counted as this crystal's values.", "The bands are r²SCAN's, corrected by a fit to HSE06's own levels at 66 k-points. Near the edges the fit misses a point that is left out of it by about 57 meV, on average.", "The bands have an overlap of 1.30 eV, against an overlap of 1.20 eV in r²SCAN with spin–orbit coupling. A narrow gap or an overlap can change much with the method, and these results with it.", "Within 0.3 eV of their bottom, the conduction bands have minima at a point near k = (0.4, 0, 0) (2 valleys) and at a point near k = (0.24, 0.05, 0.12) (4 valleys, 0.21 eV higher). Here k is in the reciprocal axes of the conventional cell. Valleys with a barrier of under 15 meV between them count as one.", "BoltzTraP2 interpolated the bands from 734 k-points that symmetry leaves distinct, and misses further points in and around the overlap by about 14 meV.", "If the real crystal has a gap, even HSE06 may leave it too narrow or closed, since the structure was relaxed without one, which can move the bonds that set it.", "The undoped crystal's own electrons and holes change the coefficient by 10 μV/K or more up to 10²¹ per cm³ at 300 K, up to 10²¹ at 600 K and up to 10²¹ at 900 K, and the second set's often at heavier doping and lower temperature too. Those values, of which some even have their sign reversed, hang on the overlap, and on giving electrons and holes the same relaxation time.", "The undoped values hang on the overlap, and the coefficient above all on the assumption that electrons and holes have the same relaxation time. At 300 and 600 K the two sets disagree even in its sign, so the bands alone don't settle it.", "The highest power factor is sought among the dopings of 10¹⁷ to 10²¹ per cm³ that give the coefficient the carriers' own sign, and leave the Fermi level within 0.5 eV of the overlap. At 300, 600 and 900 K it is still rising at one of those limits. At 300, 600 and 900 K its coefficient is under 100 μV/K in size, so the carriers' own conduction of heat would leave a poor thermoelectric."]}, "run_times": {"this_property": ["r²SCAN single point, 2 runs (8 atoms): 7 s (48 k-points) and 21 s (400 k-points) on 4 vCPUs (AMD EPYC).", "r²SCAN single point with band energies (8 atoms, 216 k-points, bands at 202 k-points): 12 s on 16 vCPUs (AMD EPYC).", "r²SCAN+SOC single point with band energies, 12 runs (8 atoms, 280 k-points): from 24 s (bands at 31 k-points) to 52 s (bands at 86 k-points) on 16 vCPUs (AMD EPYC), summing to 7.6 min.", "Gaussian-process model of a hybrid's correction to the bands, 5 runs: 1 to 2 s each on 4 vCPUs (Intel Xeon), summing to 6 s.", "HSE06+SOC single point with band energies, 5 runs (8 atoms, 36 k-points, light settings): from 7.8 min to 13 min (both of those: bands at 9 k-points) on 16 vCPUs (AMD EPYC), summing to 53 min.", "BoltzTraP2, band interpolation and Boltzmann transport (8 atoms, 11 bands, 734 irreducible k-points): 17 s on 4 vCPUs (Intel Xeon).", "BoltzTraP2, band interpolation and search for valleys (8 atoms, 11 bands, 734 irreducible k-points): 14 s on 4 vCPUs (Intel Xeon).", "Together these used 16 vCPU-hours."]}}